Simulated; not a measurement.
{"formula": "V2Ni8Ge", "space_group": "C2/m", "property": "Bader charges", "method": {"name": "r²SCAN, with Bader's analysis of the density", "program": "our DFT code", "known_error": "In our tests on over 100 crystals, our DFT code's and VASP's mean charges of an element differed by 0.01 e in the median, and by about 0.3 e at most, in perchlorates, where our DFT code's match a calculation with all the electrons."}, "notes": ["Sites are numbered by element in the order of the structure's list, and are given only where an element's atoms differ by 0.05 e or more.", "A Bader charge is not an oxidation state: in a salt it's usually smaller, and in an alloy it also counts how the atoms share the space.", "Our own script averages the atoms' charges, and gives any maximum of the density on a bond between two like atoms of a non-metal or metalloid to those atoms.", "Electrons between the atoms, as in an electride, count as an atom's unless the density has a maximum there."], "values": {"mean_charges_e": {"V": 1.09, "Ni": -0.29, "Ge": 0.12}, "charges_of_unlike_sites_e": {"Ni1": -0.34, "Ni2": -0.31, "Ni3": -0.35, "Ni4": -0.15}, "mean_basin_volumes_Å3": {"V": 9.2, "Ni": 11.3, "Ge": 12.9}}, "structure": {"cell": {"a": 12.686, "b": 3.547, "c": 5.651, "beta": 106.32}, "sites": [["V", "4i", 0.2798, 0, 0.3459], ["Ni", "4i", 0.0935, 0, 0.455], ["Ni", "4i", 0.1808, 0, 0.9104], ["Ni", "4i", 0.3559, 0, 0.8077], ["Ni", "4i", 0.4571, 0, 0.2721], ["Ge", "2a", 0, 0, 0]], "relaxed_in": "r²SCAN", "starting_structure": "a calculated one from the Alexandria database"}, "ground_state": {"method": "r²SCAN", "program": "our DFT code", "energy_above_hull_meV_per_atom": 74, "magnetic_order": "none"}, "run_times": {"this_property": ["Our DFT code, r²SCAN single point with Bader charges (11 atoms, 800 k-points): 64 s on 16 vCPUs (Intel Xeon)."]}}